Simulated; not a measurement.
{"formula": "WMo2Cl12", "space_group": "P-31m", "property": "magnetic ground state among collinear orders", "method": {"name": "r²SCAN+U+rVV10 (U = 3 eV on W and 2.7 eV on Mo)", "program": "dft", "known_error": "On oxides and halides with a U in our tests, it told rightly whether a magnet has a net moment or is an antiferromagnet in 158 of 184, missed measured ordered moments by 0.3 μB on average, and gave an order to 10 of 11 that really have none. Its competing phases and elements may have used any of our builds. Put on one zero, their energies agreed within 0.13 meV per atom in nine of ten, but about one magnetic run in fifty ended in another state."}, "notes": ["The moments are spins alone, and a site's is that within a sphere whose radius is about 0.4 of its atom's shortest bond. That holds only a third to three quarters of a 4d or 5d ion's spin.", "The values with spin–orbit coupling rest on a further run, with no atom moved and the spins started along c. All the others leave it out."], "caution": "Some of these results are doubtful; see the notes after them.", "structure": {"cell": {"a": 6.156, "c": 11.384}, "sites": [["W", "1a", 0, 0, 0], ["Mo", "2d", "1/3", "2/3", 0.5], ["Cl", "6k", 0.3048, 0, 0.1162], ["Cl", "6k", 0.343, 0, 0.6247]], "relaxed_in": "r²SCAN+U+rVV10 (U = 3 eV on W and 2.7 eV on Mo)", "starting_structure": "a calculated one, made by putting other elements into a structure from the Materials Project or the Crystallography Open Database and relaxing it with the learned potential PET-OMat"}, "values": {"magnetic_order": "antiferromagnetic", "kind_of_order_is_decided_in_this_method": true, "net_moment_μB_per_formula_unit": 0.0, "site_moments_μB": {"Mo": [2.12, -2.12]}, "with_spin_orbit": {"sizes_of_spin_moments_μB": {"Mo": 2.12}}, "without_it_on_the_same_k_points": {"sizes_of_spin_moments_μB": {"Mo": 2.12}}, "list_of_orders": [{"order": "the ground state's order (spins opposed in all of the Mo–Mo pairs at 3.60 Å and none at 11.30 Å)", "energy_meV_per_magnetic_atom": -12.4}, {"order": "spins opposed in all of the Mo–Mo pairs at 3.60 Å and all at 11.30 Å", "energy_meV_per_magnetic_atom": -12.4}, {"order": "spins opposed in 2/3 of the Mo–Mo pairs at 3.60 Å and all at 11.30 Å", "energy_meV_per_magnetic_atom": -7.6}, {"order": "spins opposed in 2/3 of the Mo–Mo pairs at 3.60 Å and none at 11.30 Å", "energy_meV_per_magnetic_atom": -7.5}, {"order": "parallel spins", "energy_meV_per_magnetic_atom": 0}]}, "ground_state": {"method": "r²SCAN+U+rVV10", "program": "dft", "energy_above_hull_meV_per_atom": 0}, "notes_on_the_results": {"notes": ["By their coarse meshes of k-points, the list's energies can be several meV off.", "Spins are opposed in all of the Mo–Mo pairs at 3.55 Å. The spins form alternating (100) layers, 1.8 to 3.6 Å apart.", "This is the lowest state found from 14 collinear starts. The list's distances and energies, per Mo, are from rougher runs with fewer k-points, on the structure relaxed from parallel spins. With the two compared states relaxed and with the full k-points, this state lies 22 meV per Mo below parallel spins. The list leaves out further states, from −4.3 up.", "A U works against bonds between atoms of Mo or W, and favours moments in their place. In our tests the U stretched the Mo–Mo pairs of four halides 0.6 to 0.7 Å beyond their measured lengths, which r²SCAN alone missed by 0.2 to 0.3. It stretched two other crystals' by 0.2, and left several as they were. In this crystal, atoms of Mo or W have moments, and their polyhedra share edges or faces. Not all such neighbours really bond. But if these do, their moments, their couplings and the gap may be false, and a form with shorter bonds may be more stable.", "The gap in r²SCAN+U+rVV10 may be too narrow, but a U on Mo or W can also open a gap in a crystal that is really a metal."]}}